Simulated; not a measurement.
{"formula": "C12H15NO4", "space_group": "P-1", "property": "orbital make-up of the electronic states", "method": {"name": "r²SCAN+rVV10, with Löwdin's projections of the states", "program": "our DFT code", "known_error": "In our tests on 61 crystals, our DFT code and VASP agreed within 0.05 eV on a centre and 1 point on a share nine times in ten, but another choice of orbitals often changes a share by 10 to 60% of itself, and typically moves a centre by 0.1 eV, or by 0.3 for an early metal's d and 0.7 for a metal's p."}, "notes": ["Our DFT code projects the states on free atoms' orbitals, made orthogonal by Löwdin's method, and our own script averages over energy, so counts and shares are approximate.", "A shell's centre is the mean energy of the middle 80% of its filled states, over all its element's atoms, and its marks are the means around their 10% and 90% points. Its count includes its share of the bonds, so a formally empty shell has one too.", "What a shell has below the lowest energy that is counted, as in the 2s bands of N, O and F, is left out, so its count can be short.", "Energies are from the valence-band top, and states are counted down to −12 eV. A shell may have gaps between its marks, so its centre is a mean and needn't be a level. Weight in a distant band can pull a mark far out, and the centre too.", "The shares of the highest filled and the lowest empty state are means over any states that are degenerate with them. Those within 0.3 eV can differ, since a flatter band nearby can outweigh that state.", "The rest of the states lies in shells that aren't named, such as most elements' outer s, or in no orbital, as between the atoms."], "caution": "The crystal's structure or ground state is in some doubt; see the notes after the results.", "structure": {"cell": {"a": 6.493, "b": 9.259, "c": 9.523, "alpha": 107.45, "beta": 91.68, "gamma": 96.9}, "sites": [["C", "2i", 0.0162, 0.0238, 0.2883], ["C", "2i", 0.2197, 0.0094, 0.7167], ["C", "2i", 0.2468, 0.451, 0.0343], ["C", "2i", 0.2538, 0.3012, 0.9366], ["C", "2i", 0.2572, 0.5795, 0.9816], ["C", "2i", 0.2567, 0.1619, 0.9865], ["C", "2i", 0.2635, 0.2858, 0.7873], ["C", "2i", 0.2668, 0.5563, 0.8308], ["C", "2i", 0.2675, 0.4126, 0.7328], ["C", "2i", 0.269, 0.389, 0.5713], ["C", "2i", 0.3083, 0.8893, 0.5971], ["C", "2i", 0.3228, 0.0283, 0.8675], ["H", "2i", 0.0613, 0.13, 0.2629], ["H", "2i", 0.081, 0.9324, 0.2084], ["H", "2i", 0.0835, 0.037, 0.3985], ["H", "2i", 0.1025, 0.1307, 0.0206], ["H", "2i", 0.1257, 0.3185, 0.5151], ["H", "2i", 0.2538, 0.7139, 0.1704], ["H", "2i", 0.2433, 0.8822, 0.4879], ["H", "2i", 0.2692, 0.6547, 0.7915], ["H", "2i", 0.2692, 0.7771, 0.6122], ["H", "2i", 0.2809, 0.4968, 0.5463], ["H", "2i", 0.2839, 0.9233, 0.897], ["H", "2i", 0.3608, 0.1889, 0.0857], ["H", "2i", 0.3967, 0.3275, 0.5246], ["H", "2i", 0.4772, 0.9153, 0.6001], ["H", "2i", 0.4912, 0.0457, 0.8606], ["O", "2i", 0.1822, 0.3678, 0.2357], ["O", "2i", 0.243, 0.6109, 0.2734], ["O", "2i", 0.2529, 0.7221, 0.068], ["O", "2i", 0.2741, 0.1512, 0.6811], ["N", "2i", 0.2236, 0.4757, 0.1872]], "relaxed_in": "r²SCAN+rVV10", "starting_structure": "a measured one from the Crystallography Open Database"}, "values": {"filled_shells": {"C 2p": {"electrons_per_atom": 2.8, "centre_eV": -5.26, "lower_mark_eV": -9.2, "upper_mark_eV": -2.1}, "H 1s": {"electrons_per_atom": 0.6, "centre_eV": -5.33, "lower_mark_eV": -9.6, "upper_mark_eV": -3.2}, "O 2p": {"electrons_per_atom": 4.4, "centre_eV": -4.73, "lower_mark_eV": -9.4, "upper_mark_eV": -1.8}, "N 2p": {"electrons_per_atom": 1.9, "centre_eV": -8.6, "lower_mark_eV": -9.4, "upper_mark_eV": -6.9}}, "shares_within_0.3_eV_of_the_valence_band_top_percent": {"C 2p": 58, "O 2p": 37, "H 1s": 2, "N 2p": 1, "the rest": 2}, "shares_within_0.3_eV_of_the_conduction_band_bottom_percent": {"O 2p": 42, "C 2p": 28, "N 2p": 26, "H 1s": 2, "the rest": 2}, "shares_of_the_highest_filled_state_percent": {"C 2p": 57, "O 2p": 38, "H 1s": 2, "N 2p": 1, "the rest": 2}, "shares_of_the_lowest_empty_state_percent": {"O 2p": 44, "C 2p": 26, "N 2p": 25, "H 1s": 2, "the rest": 2}}, "ground_state": {"method": "r²SCAN+rVV10", "program": "our DFT code", "energy_above_hull_meV_per_atom": 257, "magnetic_order": "none"}, "notes_on_the_results": {"notes": ["The remaining notes are on the crystal's structure and ground state.", "Its volume ends 6% smaller than in the measured structure from which it began. The calculation leaves out thermal and zero-point expansion.", "In our tests on crystals of molecules, so narrow a gap in r²SCAN+rVV10 was typically 25 to 40% narrower than HSE06's, which may itself be too narrow."]}, "run_times": {"this_property": ["Our DFT code, r²SCAN+rVV10 single point with density of states (64 atoms, 36 k-points, 378-point k-mesh for the density of states): 1.8 min on 16 vCPUs (AMD EPYC)."]}}